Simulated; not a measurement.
{"formula": "SbTeI", "space_group": "C2/m", "property": "relaxed structure and ground state", "method": {"name": "OFR2", "program": "VASP 6.6.1", "in_general": "The crystal is relaxed with density functional theory in VASP, a plane-wave PAW code, using OFR2, a meta-GGA functional that takes the density's Laplacian in place of the orbitals' kinetic energy, with spin. DFT starts from a learned potential's guess (PET-MAD or PET-OMat) where that lies near the starting structure, and from the starting structure too where the guess goes far. A few collinear magnetic orders are tried wherever a moment survives, and the relaxation keeps the starting symmetry unless such an order lowers it. All this is at 0 K, for perfectly ordered crystals, without zero-point energy, spin–orbit coupling, a Hubbard U or long-range dispersion forces. VASP gives the energies, forces and stresses, and our own optimiser moves the atoms and the cell, with the stress corrected for the finite cutoff. In our tests 14 of 17 magnets with up to four atoms gave a result, for 4 to 38 core-hours each, and most larger ones hadn't after three hours on 16 CPUs. Its stress missed its energy's slope by enough to move the volumes of elemental H, Mn and Fe by 4 to 5%, and its forces on Zr were noisy by up to 0.08 eV/Å. Two elements that it doesn't take here converged in it to energies that seem too low by over 0.1 eV per atom, and a compound could do the same.", "caveats": ["Spin–orbit coupling, which is left out, may narrow this gap. In our tests on 207 iodides, pooled over methods from PBE and r²SCAN to hybrids and G₀W₀, it took 0.2 eV off the gap in the median, and up to 0.5.", "In our tests this functional took one or more elements, which it isn't run on, to energies that seem too low by over 0.1 eV per atom. A compound could do the same.", "It is sometimes given in P-1, a subgroup of this structure's C2/m."]}, "values": {"volume_Å3_per_atom": 35.17, "density_g_per_cm3": 5.92, "formation_energy_eV_per_atom": -0.235, "band_gap_eV": 0.84, "least_direct_gap_eV": 1.22, "magnetic_order": "none"}, "structure": {"cell": {"a": 13.89, "b": 4.223, "c": 9.309, "beta": 129.39}, "sites": [["Sb", "4i", 0.131, 0, 0.2532], ["Te", "4i", 0.1772, 0, 0.5965], ["I", "4i", 0.4203, 0, 0.1347]], "relaxed_in": "OFR2", "starting_structure": "a measured one from the Crystallography Open Database", "before_relaxation": {"space_group": "C2/m", "cell": {"a": 13.676, "b": 4.228, "c": 9.194, "beta": 128.59}, "sites": [["Sb", "4i", 0.1342, 0, 0.2534], ["Te", "4i", 0.174, 0, 0.5944], ["I", "4i", 0.4184, 0, 0.1365]]}}, "measured": ["Measured at an unlisted temperature: a = 13.676 Å, b = 4.228 Å, c = 9.194 Å and β = 128.59° (Ibanez et al., Journal of Solid State Chemistry, 1983; COD 1008205). The relaxed volume is 1.6% larger. In the measured cell, the relaxed fractional coordinates put every atom within 0.05 Å of its measured place."], "notes_on_the_results": {"notes": ["Relaxed SbTeI: space group C2/m, 6 atoms in the primitive cell, 35.17 Å³ per atom, 5.92 g/cm³", "Neighbours: Sb has 3 Te (1 at 2.83 and 2 at 2.96 Å) and 2 I at 3.18 Å [SbTe₃I₂ square pyramid]. Te has 3 Sb (1 at 2.83 and 2 at 2.96 Å). I has 2 Sb at 3.18 Å (83° apart). The shortest Sb–Sb distance is 3.70 Å.", "The strongest bonds, judged by their lengths, form chains, and the shortest contact between those is Sb–Sb at 3.70 Å.", "Formation energy: −0.235 eV per atom, from rhombohedral Sb (space group R-3m), trigonal Te (space group P3_121) and solid I₂ (space group Cmce).", "Magnetism: no moments survive from a start with parallel spins.", "Band gap (OFR2): 0.84 eV, indirect, from a point near k = (0, 0.14, 0) to a point near k = (0.29, 0, 0.37). The least direct gap is 1.22 eV, at a point near k = (0.37, 0, 0.34). Spin–orbit coupling, which is left out, may narrow this gap. In our tests on 207 iodides, pooled over methods from PBE and r²SCAN to hybrids and G₀W₀, it took 0.2 eV off the gap in the median, and up to 0.5. Here k is in the reciprocal axes of the conventional cell."]}, "run_times": {"this_calculation": ["VASP, OFR2 single point (6 atoms, 24 k-points, spin-polarised, light settings): 1.7 min on 4 vCPUs (AMD EPYC).", "The learned potential PET-OMat, finite-difference Hessian to precondition DFT's relaxation, 2 runs (6 atoms): 8 s each on 4 vCPUs (AMD EPYC).", "VASP, OFR2 relaxation, 2 runs (6 atoms): 3.8 min (48 k-points, 5 steps) and 5.0 min (108 k-points, 4 steps) on 16 vCPUs.", "VASP, OFR2 single point with band energies (6 atoms, 48 k-points, bands at 196 k-points): 4.0 min on 16 vCPUs (AMD EPYC).", "Together these used 3.6 vCPU-hours."]}}